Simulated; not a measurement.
{"formula": "ThCoGe", "space_group": "Cmcm", "property": "relaxed structure and formation energy", "method": {"name": "r²SCAN", "program": "our DFT code", "known_error": "On magnetic metals in our tests, it missed measured formation enthalpies by 0.08 eV per atom and volumes by 2% on average. Its competing phases and elements may have used any of our builds. Put on one zero, their energies agreed within 0.13 meV per atom in nine of ten, but about one magnetic run in fifty ended in another state."}, "notes": ["A learned potential took the relaxation's first steps, and DFT finished it. No distortion of lower symmetry was looked for, except any that an order of spins or orbitals brings, so the crystal may be unstable against one.", "The values with spin–orbit coupling rest on a further run, with no atom moved and the spins started along c. All the others leave it out. In our tests on ThN and ThTe, the coupling raised the formation energy by 0.01 eV per atom in our DFT code, but by 0.06 and 0.03 in VASP.", "The hull is built from a list of measured and predicted phases of these elements, in the same method. Most of those were relaxed by a learned potential and then loosely by DFT, which in a few left the potential's cell as it was.", "In our tests the cohesive energies of 22 transition metals missed by 0.4 eV per atom on average, and a compound carries its elements' errors in proportion.", "In our tests the cohesive energies of Th to Cm missed by up to 1 eV per atom.", "The states at the Fermi level are averaged over about 0.1 eV.", "The formation energy is relative to fcc Th, ferromagnetic fcc Co (lower in r²SCAN than its usual form) and diamond Ge.", "r²SCAN puts the magnetic metals Cr, Fe and Co too low in energy beside many of their compounds, so one that has been made can seem unstable, most of all where that element is among its competing phases. In our tests, the formation energies of CoSb, Co₂P, Zr₂Co, HfCo₂, FeGe, FeSi and Cr₃Si lay about 0.1 to 0.2 eV per atom above measured ones, but those of Pt's alloys with Cr or Fe (CrPt₃, FePt, FePt₃ and Fe₃Pt) lay about as far below.", "Thorium has no stable isotope, so this crystal is radioactive.", "r²SCAN can give a metal moments that are too large, or that the real one lacks, and can choose the wrong order."], "structure": {"cell": {"a": 4.056, "b": 7.346, "c": 8.03}, "sites": [["Th", "4a", 0, 0, 0], ["Co", "4c", 0, 0.3505, 0.25], ["Ge", "4c", 0, 0.6754, 0.25]], "relaxed_in": "r²SCAN", "before_relaxation": {"source": "a calculated one, made by putting other elements into a structure from the Materials Project or the Crystallography Open Database and relaxing it with the learned potential PET-OMat", "space_group": "Cmcm", "cell": {"a": 4.026, "b": 7.432, "c": 7.999}, "sites": [["Th", "4a", 0, 0, 0], ["Co", "4c", 0, 0.3553, 0.25], ["Ge", "4c", 0, 0.6777, 0.25]]}}, "values": {"formation_energy_eV_per_atom": -0.568, "energy_above_hull_meV_per_atom": 39, "cohesive_energy_eV_per_atom": 5.42, "band_gap_eV": 0.0, "states_at_fermi_level_per_eV_per_atom": 0.63, "unenhanced_sommerfeld_coefficient_mJ_per_K2_per_mol_of_atoms": 1.48, "density_g_per_cm3": 10.09, "volume_Å3_per_atom": 19.94, "magnetic_order": "ferromagnetic", "kind_of_order_is_decided_in_this_method": true, "net_moment_μB_per_formula_unit": 0.79, "formation_energy_with_spin_orbit_eV_per_atom": -0.579, "band_gap_with_spin_orbit_eV": 0.0, "states_at_fermi_level_with_spin_orbit_per_eV_per_atom": 0.7, "dimensions_of_bonding": 3, "is_polar": false, "nearest_neighbours_Å": {"Co–Ge": 2.39, "Th–Co": 3.06}, "neighbours": {"Th": "6 Co (4 at 3.06 and 2 at 3.27 Å) and 6 Ge (2 at 3.12 and 4 at 3.13 Å)", "Co": "3 Ge (1 at 2.39 and 2 at 2.40 Å) and 6 Th (4 at 3.06 and 2 at 3.27 Å)", "Ge": "3 Co (1 at 2.39 and 2 at 2.40 Å) and 6 Th (2 at 3.12 and 4 at 3.13 Å)"}, "lowest_mixture_of_other_formulas": [{"formula": "ThGe", "space_group": "Fm-3m", "share_of_atoms": 0.667, "formation_energy_eV_per_atom": -0.909, "structure_is_from": "the Materials Project"}, {"formula": "Co", "share_of_atoms": 0.333}], "energy_above_that_mixture_meV_per_atom": 38}, "notes_on_the_results": {"notes": ["The crystal lies 39 meV per atom above another structure of this formula, one built by analogy with a form of CeCoGe, in space group P4/nmm. That structure has a formation energy of −0.607 eV per atom and 20.0 Å³ per atom, and is listed with 6 atoms in its primitive cell. On its own mesh of k-points, that structure's gap is zero in r²SCAN."]}, "run_times": {"relaxation_and_ground_state": ["Our DFT code, r²SCAN single point, 17 runs: from 7 s (6 atoms, 108 k-points, spin-polarised) to 3.5 min (24 atoms, 120 k-points, spin-polarised, light settings) on 4 vCPUs, summing to 16 min.", "Our DFT code, r²SCAN relaxation, 4 runs (spin-polarised): from 32 s (6 atoms, 405 k-points, 5 steps) to 4.5 min (12 atoms, 192 k-points, 6 steps) on 4 vCPUs (Intel Xeon), summing to 6.5 min.", "Our DFT code, r²SCAN relaxation (6 atoms, 768 k-points, spin-polarised, 7 steps): 6 s on one H100 GPU.", "Our DFT code, r²SCAN single point with band energies (6 atoms, 768 k-points, bands at 308 k-points, spin-polarised): 60 s on 4 vCPUs (Intel Xeon 6975P-C).", "Our DFT code, r²SCAN single point with density of states (6 atoms, 144 k-points, 1,152-point k-mesh for the density of states, spin-polarised): 39 s on 4 vCPUs (Intel Xeon Platinum 8259CL).", "Our DFT code, r²SCAN+SOC single point with density of states (6 atoms, 144 k-points, 1,152-point k-mesh for the density of states): 97 s on 4 vCPUs (Intel Xeon Platinum 8488C).", "Together these used 1.8 vCPU-hours and 6 s of an H100."]}}